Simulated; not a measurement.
{"formula": "C4H5DyN2O7S", "space_group": "P2_1/c", "property": "orbital make-up of the electronic states", "method": {"name": "r²SCAN+rVV10, with Löwdin's projections of the states", "program": "our DFT code", "known_error": "In our tests on 61 crystals, our DFT code and VASP agreed within 0.05 eV on a centre and 1 point on a share nine times in ten, but another choice of orbitals often changes a share by 10 to 60% of itself, and typically moves a centre by 0.1 eV, or by 0.3 for an early metal's d and 0.7 for a metal's p."}, "notes": ["Our DFT code projects the states on free atoms' orbitals, made orthogonal by Löwdin's method, and our own script averages over energy, so counts and shares are approximate.", "A shell's centre is the mean energy of the middle 80% of its filled states, over all its element's atoms, and its marks are the means around their 10% and 90% points. Its count includes its share of the bonds, so a formally empty shell has one too.", "Energies are from the valence-band top, and states are counted down to −12 eV. A shell may have gaps between its marks, so its centre is a mean and needn't be a level. Weight in a distant band can pull a mark far out, and the centre too.", "The shares of the highest filled and the lowest empty state are means over any states that are degenerate with them. Those within 0.3 eV can differ, since a flatter band nearby can outweigh that state.", "The rest of the states lies in shells that aren't named, such as most elements' outer s, or in no orbital, as between the atoms. Most metals' empty p shells aren't projected on, so their neighbours' counts and shares take in part of that weight.", "The d shell of Dy is wide enough to take in part of the neighbours' states, so its weight in the filled states can be too high.", "The remaining notes are on the crystal's structure and ground state.", "Dy is calculated as trivalent, with its 4f electrons held in the core, so their moment and levels are left out. Its PAW file is pslibrary's, regenerated with an added f projector that was set by agreement with VASP.", "The gap in r²SCAN+rVV10 is usually too narrow, but the 4f levels that are left out, above all Pr's and Tb's, can really lie inside a wide gap, and make the real one narrower still."], "caution": "Some of these results are doubtful; see the notes after them.", "values": {"filled_shells": {"Dy 5d": {"electrons_per_atom": 1.2, "centre_eV": -4.5, "lower_mark_eV": -8.4, "upper_mark_eV": -1.9}, "C 2p": {"electrons_per_atom": 2.4, "centre_eV": -5.52, "lower_mark_eV": -10.3, "upper_mark_eV": -0.6}, "O 2p": {"electrons_per_atom": 4.8, "centre_eV": -3.74, "lower_mark_eV": -7.7, "upper_mark_eV": -1.4}, "N 2p": {"electrons_per_atom": 3.6, "centre_eV": -5.21, "lower_mark_eV": -10.5, "upper_mark_eV": -1.9}, "H 1s": {"electrons_per_atom": 0.5, "centre_eV": -7.41, "lower_mark_eV": -10.4, "upper_mark_eV": -4.9}, "S 3p": {"electrons_per_atom": 1.2, "centre_eV": -7.01, "lower_mark_eV": -7.7, "upper_mark_eV": -4.9}}, "shares_within_0.3_eV_of_the_valence_band_top_percent": {"C 2p": 85, "O 2p": 9, "N 2p": 5, "the rest": 1}, "shares_within_0.3_eV_of_the_conduction_band_bottom_percent": {"C 2p": 58, "O 2p": 20, "N 2p": 11, "Dy 5d": 6, "the rest": 5}, "shares_of_the_highest_filled_state_percent": {"C 2p": 85, "O 2p": 9, "N 2p": 5, "the rest": 1}, "shares_of_the_lowest_empty_state_percent": {"C 2p": 52, "O 2p": 16, "N 2p": 16, "Dy 5d": 11, "the rest": 4}}, "structure": {"cell": {"a": 11.055, "b": 6.403, "c": 11.995, "beta": 107.7}, "sites": [["Dy", "4e", 0.1599, 0.1362, 0.1057], ["C", "4e", 0.2742, 0.2239, 0.891], ["C", "4e", 0.3889, 0.2344, 0.9918], ["C", "4e", 0.485, 0.7379, 0.9976], ["C", "4e", 0.4891, 0.2288, 0.1763], ["O", "4e", 0.0424, 0.0215, 0.2245], ["O", "4e", 0.0502, 0.6795, 0.5099], ["O", "4e", 0.133, 0.0103, 0.6004], ["O", "4e", 0.1754, 0.1563, 0.9128], ["O", "4e", 0.1991, 0.6227, 0.9389], ["O", "4e", 0.2623, 0.6967, 0.627], ["O", "4e", 0.2791, 0.2188, 0.2923], ["N", "4e", 0.3746, 0.2135, 0.1012], ["N", "4e", 0.4238, 0.7434, 0.8805], ["H", "4e", 0.0359, 0.0585, 0.8102], ["H", "4e", 0.0823, 0.5267, 0.8045], ["H", "4e", 0.3291, 0.7236, 0.8437], ["H", "4e", 0.4327, 0.7189, 0.0593], ["H", "4e", 0.4875, 0.722, 0.2302], ["S", "4e", 0.1628, 0.6765, 0.0423]], "relaxed_in": "r²SCAN+rVV10", "starting_structure": "a measured one from the Crystallography Open Database"}, "ground_state": {"method": "r²SCAN+rVV10", "program": "our DFT code", "energy_above_hull_meV_per_atom": 92, "magnetic_order_without_4f_moments": "none"}, "notes_on_the_results": {"notes": ["What a shell has below the lowest energy that is counted, as in the 2s bands of N, O and F, is left out, so its count can be short. That limit may run through a band here, so the marks and centres of C 2p, N 2p and H 1s may depend on it."]}, "run_times": {"this_property": ["Our DFT code, r²SCAN+rVV10 single point with density of states (80 atoms, 36 k-points, 270-point k-mesh for the density of states): 3.9 min on 16 vCPUs (AMD EPYC)."]}}